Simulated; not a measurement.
{"material": "amorphous SiO₂/largely crystalline HfO₂ with an oxide layer of 50% Po and 50% Y, at 3.6×10¹⁴ cations/cm²", "family": "thinner and thicker dipole layers between amorphous silica and largely crystalline hafnia", "design": {"dopant": "Y", "codopant": "Po", "share": 50, "cations": 4}, "added_cations_1e14_per_cm2": {"Po": 1.81, "Y": 1.81}, "method": "Learned potentials made this structure. NEP89 quenched the two films, and PET-MAD relaxed them, and then, with every mass set to 25 u, melted the middle of the stack at 5000 K, held it at 3200 K for 4.5 ps, cooled it to 1400 K in 9 ps and then to 100 K, and relaxed it. r²SCAN at 500 eV (PAW, Γ point, dipole correction) then relaxed it for up to 12 steps, towards 0.12 eV/Å. Atoms tagged 0 stayed where the potentials put them, and those tagged 2 moved as one body. The undoped stacks' and crystalline oxides' values were calculated beforehand in the DFT code, with the same PAW files. A threshold shift is the vacuum step of a blank, which is the same stack with a layer of HfO₂, less this stack's. The blank's layer has as many cations as this one. What HSE06 adds to the blank is taken from a blank with eight. No cell was tested for whether bonds still join the silica to the hafnia.", "check_against_measurements": "At this dose the method failed its check. With La, Al and Y, mean shifts from the blank were 0.165 V off, where predicting no shift gives 0.166, though the three came out in the measured order. From the stack with no layer, which wasn't the check's zero, they were 0.05 V off. The measured values were interpolated or scaled from other doses, and the other elements and quantities are unchecked at this one. No measured shift was compared for Po. Measured with Y alone, in other stacks: −0.14 V for 0.1 nm of its oxide, and −0.22 V for 0.7 nm (Zheng et al., IEEE Transactions on Electron Devices, 2022).", "limits": "There is no silicon channel, gate metal or fixed charge, and the layer was put at the interface by hand. The potentials have no explicit long-range electrostatics. PET-MAD's energies favour large dipoles more than r²SCAN's do, so it probably exaggerates differences between layers. The slab's free faces can set its gap. The melt's height is fixed by an assumed volume for each oxide, which the added thickness mostly repeats.", "note": "This is one small glass. Its step scatters from glass to glass by 0.6 to 1.2 V, depending on the layer, so only the mean of many is a prediction. A state's shares are as the DFT code divides it among the atoms, and another division would give other shares.", "zero_of_the_shifts": "The blank only adds HfO₂ to HfO₂, which should shift nothing, yet its vacuum step lies 0.21 ± 0.05 V from that of the stack with no layer, for an unknown cause. So the zero of these shifts is unsure by about that much, and those from the blank were mostly more negative than the measured ones.", "threshold_shift_of_all_cells_V": {"mean": -0.517, "standard_error": 0.073, "cells": 127, "mean_from_the_stack_with_no_layer": -0.297}, "r2SCAN": {"vacuum_step_hafnia_less_silica_eV": 1.13, "slab_gap_eV": 2.458, "highest_filled_state_shares": {"O": 0.95, "Si": 0.0, "Hf": 0.04, "Po": 0.0, "Y": 0.0}, "lowest_empty_state_shares": {"O": 0.56, "Si": 0.42, "Hf": 0.0, "Po": 0.02, "Y": 0.0}, "threshold_shift_V": -1.789, "largest_force_left_eV_per_angstrom": 0.058, "dopants": {"Po": {"effective_coordination_number": 3.78, "oxygen_bond_angstrom": 2.113, "share_of_its_oxygens_on_Si": 0.44, "share_of_its_oxygens_on_Hf": 0.67}, "Y": {"effective_coordination_number": 4.45, "oxygen_bond_angstrom": 2.199, "share_of_its_oxygens_on_Si": 0.22, "share_of_its_oxygens_on_Hf": 0.78}}, "Si_O_Si_bridges": 39, "oxygens_on_one_Si": 17, "O_O_bonds": 0}, "structure_from_the_learned_potentials": {"cell_angstrom": [10.5, 10.5, 28.0], "elements": "O O Si O O Si O O O O Si Si O Si O O Si Si Si O Si O O O Si Si O O O O Si Si O O O O Si O O O O O Si O Si Si O Si O O O O Si O O O O O O O O Si O Si Si Si O O Si O O O O O Hf O O O O O O Hf Hf Hf Hf O Hf Hf O O O O O O O Hf O Hf O O O O O O Hf O Hf Hf O O Hf O Hf O O O O O Hf Hf Hf O O Hf O O O Hf O O O Hf Hf O O Hf O O O O Hf Hf O O Po O O O Y Po O Y O O O", "tags": "10011100110111100111001010010100011010000001010000110001011001111111010121122121211112211111222221211221122211222122111111112222111221221211222211111111111", "positions_angstrom": [[10.348, 6.689, 9.55], [4.109, 6.675, 7.406], [1.584, 4.051, 7.929], [8.297, 9.772, 12.59], [3.97, 4.963, 10.471], [2.426, 5.385, 10.492], [2.352, 7.379, 5.652], [8.678, 5.124, 7.546], [5.072, 2.897, 9.222], [8.693, 3.421, 9.612], [1.629, 8.667, 6.373], [6.281, 2.992, 12.273], [1.501, 6.3, 14.463], [1.125, 7.743, 9.369], [8.217, 7.666, 10.982], [1.655, 8.47, 7.999], [7.398, 9.168, 8.462], [2.571, 6.03, 13.292], [7.502, 9.124, 11.323], [9.686, 1.061, 13.843], [3.836, 0.393, 6.23], [2.869, 3.189, 7.461], [1.968, 3.101, 17.659], [0.127, 3.354, 7.764], [3.201, 2.514, 16.78], [7.943, 5.652, 6.182], [7.91, 9.407, 5.362], [0.435, 8.714, 10.552], [6.96, 10.434, 7.542], [1.882, 5.311, 11.981], [5.672, 6.67, 7.825], [6.789, 10.482, 5.921], [5.194, 10.15, 5.68], [2.404, 6.885, 9.858], [3.229, 7.428, 12.793], [5.534, 3.272, 6.587], [9.86, 7.428, 10.98], [0.074, 8.82, 5.885], [6.182, 8.06, 8.521], [6.534, 6.389, 6.494], [7.602, 4.289, 5.309], [2.514, 9.981, 5.979], [3.943, 3.288, 6.231], [2.135, 1.94, 12.487], [9.007, 8.393, 6.088], [3.566, 1.277, 12.023], [3.984, 0.674, 7.836], [2.973, 6.073, 6.4], [8.116, 2.613, 7.212], [3.692, 1.853, 5.477], [8.992, 4.113, 12.185], [1.732, 4.279, 9.517], [9.042, 3.619, 8.06], [3.614, 4.779, 5.577], [7.008, 1.477, 5.276], [3.758, 5.081, 13.807], [8.846, 6.849, 5.535], [7.867, 0.924, 17.698], [7.47, 2.077, 11.65], [8.65, 8.45, 7.686], [5.913, 5.393, 8.793], [4.058, 1.702, 9.045], [10.088, 1.853, 11.056], [8.832, 2.918, 11.172], [9.036, 10.018, 14.049], [5.34, 4.416, 9.925], [6.41, 3.57, 13.764], [4.827, 2.26, 12.167], [7.038, 2.917, 6.046], [7.77, 9.852, 9.87], [1.665, 5.462, 7.151], [3.327, 1.177, 10.32], [0.519, 5.976, 22.717], [10.166, 4.482, 16.998], [5.789, 4.34, 18.504], [8.159, 7.718, 20.708], [5.439, 0.722, 20.904], [10.381, 0.44, 16.895], [8.204, 2.466, 22.663], [5.118, 8.943, 14.994], [0.514, 2.477, 22.722], [6.094, 0.604, 18.695], [0.79, 4.378, 18.658], [6.398, 7.348, 15.546], [4.764, 8.6, 13.094], [0.512, 9.479, 22.724], [6.911, 4.217, 22.29], [4.003, 9.476, 16.866], [2.508, 8.974, 15.554], [3.334, 2.645, 15.185], [8.228, 9.705, 15.374], [7.236, 9.39, 18.93], [8.159, 4.215, 20.705], [8.204, 9.463, 22.669], [5.438, 4.222, 20.9], [1.661, 7.728, 22.294], [0.189, 0.724, 20.906], [0.894, 7.614, 18.772], [2.909, 7.734, 20.708], [1.902, 6.021, 18.422], [5.372, 2.466, 19.204], [8.159, 0.714, 20.71], [5.438, 7.725, 20.902], [7.159, 5.896, 18.753], [4.843, 4.055, 15.008], [0.187, 7.727, 20.908], [4.323, 2.473, 21.189], [6.91, 7.718, 22.293], [6.283, 4.27, 11.209], [5.365, 0.402, 16.908], [1.659, 0.727, 22.298], [8.208, 5.962, 22.663], [9.574, 2.472, 21.192], [7.529, 3.931, 17.316], [5.762, 2.47, 22.717], [2.955, 9.479, 22.668], [3.723, 10.327, 12.606], [7.685, 7.741, 17.18], [6.155, 7.649, 18.83], [0.931, 7.998, 15.233], [8.581, 5.745, 17.275], [10.051, 9.422, 19.063], [5.095, 7.807, 17.175], [8.687, 9.579, 17.473], [2.91, 4.225, 20.704], [2.96, 5.977, 22.658], [2.957, 2.48, 22.666], [9.576, 5.971, 21.191], [2.12, 9.164, 18.197], [8.256, 6.172, 15.266], [4.727, 5.953, 19.144], [9.572, 9.474, 21.195], [6.908, 0.717, 22.295], [9.878, 6.044, 19.059], [5.766, 5.971, 22.714], [4.327, 5.974, 21.186], [4.685, 9.524, 19.068], [0.188, 4.222, 20.906], [10.059, 2.62, 19.026], [2.954, 0.92, 17.2], [1.664, 4.225, 22.292], [4.322, 9.474, 21.193], [5.761, 9.47, 22.721], [2.91, 0.731, 20.711], [1.22, 0.529, 18.458], [10.052, 6.809, 12.407], [10.416, 7.772, 16.953], [4.5, 3.518, 17.08], [8.203, 5.876, 13.12], [0.553, 0.614, 12.315], [10.422, 9.159, 13.958], [9.164, 2.471, 17.039], [6.348, 7.192, 13.503], [5.646, 5.577, 15.977], [5.945, 9.095, 11.549]]}, "structure_after_r2SCAN": {"cell_angstrom": [10.5, 10.5, 28.0], "elements": "O O Si O O Si O O O O Si Si O Si O O Si Si Si O Si O O O Si Si O O O O Si Si O O O O Si O O O O O Si O Si Si O Si O O O O Si O O O O O O O O Si O Si Si Si O O Si O O O O O Hf O O O O O O Hf Hf Hf Hf O Hf Hf O O O O O O O Hf O Hf O O O O O O Hf O Hf Hf O O Hf O Hf O O O O O Hf Hf Hf O O Hf O O O Hf O O O Hf Hf O O Hf O O O O Hf Hf O O Po O O O Y Po O Y O O O", "tags": "10011100110111100111001010010100011010000001010000110001011001111111010121122121211112211111222221211221122211222122111111112222111221221211222211111111111", "positions_angstrom": [[10.423, 6.595, 9.427], [4.109, 6.675, 7.406], [1.584, 4.051, 7.929], [8.583, 9.566, 12.472], [4.036, 4.874, 10.483], [2.496, 5.324, 10.493], [2.352, 7.379, 5.652], [8.678, 5.124, 7.546], [5.119, 2.838, 9.208], [8.745, 3.362, 9.603], [1.629, 8.667, 6.373], [6.463, 2.85, 12.199], [1.707, 6.135, 14.451], [1.185, 7.661, 9.34], [8.263, 7.636, 10.697], [1.655, 8.47, 7.999], [7.398, 9.168, 8.462], [2.766, 5.855, 13.276], [7.631, 9.053, 11.257], [9.967, 0.863, 13.674], [3.836, 0.393, 6.23], [2.869, 3.189, 7.461], [2.335, 2.929, 17.534], [0.127, 3.354, 7.764], [3.573, 2.326, 16.679], [7.943, 5.652, 6.182], [7.91, 9.407, 5.362], [0.466, 8.594, 10.518], [6.96, 10.434, 7.542], [1.97, 5.219, 11.982], [5.672, 6.67, 7.825], [6.789, 10.482, 5.921], [5.194, 10.15, 5.68], [2.472, 6.822, 9.837], [3.452, 7.235, 12.772], [5.534, 3.272, 6.587], [9.855, 7.3, 10.844], [0.074, 8.82, 5.885], [6.182, 8.06, 8.521], [6.534, 6.389, 6.494], [7.602, 4.289, 5.309], [2.514, 9.981, 5.979], [3.943, 3.288, 6.231], [2.292, 1.778, 12.458], [9.007, 8.393, 6.088], [3.757, 1.112, 12.134], [3.984, 0.674, 7.836], [2.973, 6.073, 6.4], [8.116, 2.613, 7.212], [3.692, 1.853, 5.477], [9.223, 3.841, 12.175], [1.762, 4.257, 9.513], [9.042, 3.619, 8.06], [3.614, 4.779, 5.577], [7.008, 1.477, 5.276], [3.946, 4.865, 13.719], [8.846, 6.849, 5.535], [8.276, 0.746, 17.561], [7.612, 1.912, 11.55], [8.65, 8.45, 7.686], [5.913, 5.393, 8.793], [4.22, 1.554, 9.131], [10.224, 1.644, 10.882], [9.001, 2.725, 11.101], [9.373, 9.795, 13.91], [5.402, 4.359, 9.91], [6.697, 3.501, 13.65], [5.016, 2.11, 12.221], [7.038, 2.917, 6.046], [7.781, 9.892, 9.843], [1.665, 5.462, 7.151], [3.601, 0.932, 10.41], [0.932, 5.813, 22.602], [10.555, 4.317, 16.903], [6.187, 4.172, 18.401], [8.572, 7.554, 20.593], [5.852, 0.559, 20.788], [10.799, 0.28, 16.784], [8.617, 2.302, 22.548], [5.508, 8.839, 14.944], [0.927, 2.313, 22.607], [6.524, 0.441, 18.604], [1.192, 4.234, 18.555], [6.751, 7.226, 15.489], [4.978, 8.429, 13.128], [0.925, 9.315, 22.608], [7.324, 4.053, 22.175], [4.383, 9.333, 16.841], [2.916, 8.741, 15.47], [3.696, 2.439, 15.076], [8.623, 9.438, 15.25], [7.659, 9.223, 18.829], [8.572, 4.051, 20.59], [8.617, 9.299, 22.554], [5.852, 4.058, 20.785], [2.074, 7.564, 22.179], [0.602, 0.561, 20.791], [1.327, 7.46, 18.694], [3.322, 7.57, 20.592], [2.313, 5.861, 18.296], [5.786, 2.302, 19.079], [8.572, 0.55, 20.595], [5.852, 7.562, 20.787], [7.57, 5.72, 18.664], [5.123, 3.929, 14.922], [0.6, 7.563, 20.792], [4.736, 2.309, 21.074], [7.323, 7.554, 22.178], [6.398, 4.131, 11.137], [5.762, 0.243, 16.833], [2.072, 0.563, 22.182], [8.622, 5.798, 22.548], [9.988, 2.308, 21.077], [7.912, 3.768, 17.192], [6.176, 2.307, 22.602], [3.368, 9.315, 22.553], [3.875, 10.167, 12.727], [8.083, 7.563, 17.094], [6.572, 7.474, 18.749], [1.271, 7.9, 15.153], [8.972, 5.571, 17.191], [10.465, 9.274, 18.962], [5.496, 7.653, 17.093], [9.102, 9.397, 17.389], [3.323, 4.061, 20.589], [3.373, 5.814, 22.543], [3.37, 2.316, 22.551], [9.99, 5.807, 21.076], [2.51, 9.021, 18.119], [8.57, 5.995, 15.19], [5.141, 5.788, 19.021], [9.986, 9.31, 21.08], [7.321, 0.554, 22.18], [10.292, 5.888, 18.945], [6.179, 5.807, 22.599], [4.74, 5.81, 21.071], [5.096, 9.365, 18.96], [0.602, 4.058, 20.791], [10.514, 2.416, 18.906], [3.333, 0.753, 17.121], [2.077, 4.061, 22.177], [4.735, 9.311, 21.078], [6.174, 9.306, 22.606], [3.323, 0.568, 20.596], [1.585, 0.392, 18.382], [9.996, 6.632, 12.246], [10.8, 7.664, 16.87], [4.863, 3.35, 16.965], [8.324, 5.557, 13.135], [0.757, 0.456, 12.137], [10.803, 9.009, 13.758], [9.572, 2.299, 16.939], [6.573, 7.012, 13.421], [5.957, 5.444, 15.839], [6.092, 9.044, 11.583]]}, "run_times": ["melt and quench of 2 cells with the learned potential PET-MAD, 64 runs (155 atoms): 2,011 to 4,575 s each on 4 vCPUs (AMD EPYC, Intel Xeon).", "r²SCAN relaxation, 128 runs (155 atoms): 317 to 1,698 s each on 16 vCPUs (AMD EPYC, Intel Xeon).", "HSE06 single point, 4 runs (155 atoms): 602 to 861 s each on 16 vCPUs (AMD EPYC)."]}